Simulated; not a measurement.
{"formula": "LaMg2Pd9", "space_group": "P4/mmm", "property": "Bader charges", "method": {"name": "r²SCAN, with Bader's analysis of the density", "program": "our DFT code", "known_error": "In our tests on over 100 crystals, our DFT code's and VASP's mean charges of an element differed by 0.01 e in the median, and by about 0.3 e at most, in perchlorates, where our DFT code's match a calculation with all the electrons."}, "notes": ["Sites are numbered by element in the order of the structure's list, and are given only where an element's atoms differ by 0.05 e or more.", "A Bader charge is not an oxidation state: in a salt it's usually smaller, and in an alloy it also counts how the atoms share the space.", "Our own script averages the atoms' charges, and gives any maximum of the density on a bond between two like atoms of a non-metal or metalloid to those atoms.", "Electrons between the atoms, as in an electride, count as an atom's unless the density has a maximum there."], "caution": "The crystal's structure or ground state is in some doubt; see the notes after the results.", "structure": {"cell": {"a": 4.098, "c": 11.692}, "sites": [["La", "1a", 0, 0, 0], ["Mg", "2g", 0, 0, 0.3433], ["Pd", "1c", 0.5, 0.5, 0], ["Pd", "2e", 0, 0.5, 0.5], ["Pd", "2h", 0.5, 0.5, 0.3421], ["Pd", "4i", 0, 0.5, 0.1841]], "relaxed_in": "r²SCAN", "starting_structure": "a calculated one from the Alexandria database"}, "values": {"mean_charges_e": {"La": 1.47, "Mg": 1.62, "Pd": -0.52}, "charges_of_unlike_sites_e": {"Pd1": -0.49, "Pd2": -0.61, "Pd3": -0.44, "Pd4": -0.53}, "mean_basin_volumes_Å3": {"La": 17.7, "Mg": 5.5, "Pd": 18.6}}, "ground_state": {"method": "r²SCAN", "program": "our DFT code", "energy_above_hull_meV_per_atom": 30, "magnetic_order": "none"}, "notes_on_the_results": {"notes": ["The remaining notes are on the crystal's structure and ground state.", "Learned potentials relaxed some other structures of this formula and put them higher, and DFT didn't calculate them, so one may still be lower."]}, "run_times": {"this_property": ["Our DFT code, r²SCAN single point with Bader charges (12 atoms, 432 k-points): 29 s on 4 vCPUs (AMD EPYC)."]}}